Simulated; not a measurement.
{"formula": "La3InC", "space_group": "Pm-3m", "property": "surface energy and work function", "of": {"face": "(1 1 1)", "terminations": ["La3In, with C at 1.52 Å beneath it as cut", "C, with La3In at 1.52 Å beneath it as cut"]}, "method": {"name": "r²SCAN on a slab", "program": "dft", "known_error": "In our r²SCAN tests, work functions were 0.2 eV too low on average and up to 0.7 (37 faces of 16 crystals), and five elements' mean surface energies within 21% of measurement; compounds' are untested."}, "notes": ["The surface stress is rough: in our test on one face of a metal, it went from 0.8 to 1.9 N/m with the mesh and the thickness.", "The cut breaks 12.6 La–In (3.71 Å), 12.6 La–La (3.71 Å) and 6.3 La–C (2.63 Å) bonds per nm², for the two new faces together.", "The slab's two sides differ, so its energy and stress are their means, and any pair of numbers is in the order of the terminations.", "The slab is bare and stoichiometric. A learned potential (PET-OMat) chose its cut and starting positions, from which r²SCAN relaxed it, with its middle held. A reconstruction may have been missed, and no other thickness was tried."], "caution": "Some of these results are doubtful; see the notes after them.", "structure": {"cell": {"a": 5.252}, "sites": [["La", "3c", 0, 0.5, 0.5], ["In", "1a", 0, 0, 0], ["C", "1b", 0.5, 0.5, 0.5]], "relaxed_in": "r²SCAN", "starting_structure": "a calculated one from the Materials Project", "slab": {"atoms": 25, "thickness_A": 15.2, "surface_cell": {"a": 7.43, "b": 7.43, "gamma": 60.0}}}, "values": {"mean_surface_energy_J_per_m2": 0.93, "work_function_eV": [3.01, 2.78], "mean_tensile_surface_stress_averaged_over_directions_N_per_m": 1.0, "outer_atoms_move_out_from_slab_middle_A": [{"La": -0.12, "In": -0.23}, {"C": -2.22}]}, "ground_state": {"method": "r²SCAN", "program": "dft", "energy_above_hull_meV_per_atom": 6, "magnetic_order": "none"}, "notes_on_the_results": {"notes": ["Relaxing forms new In–C bonds of 2.33 Å.", "It moves C atoms by up to 2.2 Å, so the values are of a face that has rearranged, and may no longer end as it was cut.", "Another cut of this face, which the learned potential puts about as low or lower, wasn't calculated to the end or failed a check."]}, "run_times": {"this_property": ["The learned potential PET-OMat, first guess at the structure, which DFT may not use (5 atoms): 10 s on 4 vCPUs (AMD EPYC).", "The learned potential PET-OMat, screening and relaxations of candidate slabs, 3 runs (at most 112 atoms): from 51 s (1 face) to 2.4 min (7 faces) on 16 vCPUs, summing to 4.3 min.", "r²SCAN relaxation in a fixed cell, 4 runs (cell with vacuum): from 14 s (15 atoms, 49 k-points, 5 steps) to 2.0 min (50 atoms, 15 k-points, 14 steps) on 16 vCPUs, summing to 3.4 min.", "r²SCAN single point, 5 runs: from 13 s (15 atoms, 121 k-points, cell with vacuum) to 2.5 min (50 atoms, 40 k-points, cell with vacuum) on 16 vCPUs, summing to 6.6 min.", "r²SCAN single point, 3 runs (5 atoms): from 27 s (1,573 k-points) to 75 s (1,584 k-points) on 4 vCPUs (Intel Xeon), summing to 2.9 min.", "Together these used 4.0 vCPU-hours.", "These runs were for 4 cuts of its faces together."]}}